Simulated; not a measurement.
{"formula": "Ir4Ga3Al", "space_group": "P4/mmm", "property": "Bader charges", "method": {"name": "r²SCAN, with Bader's analysis of the density", "program": "our DFT code", "known_error": "In our tests on over 100 crystals, our DFT code's and VASP's mean charges of an element differed by 0.01 e in the median, and by about 0.3 e at most, in perchlorates, where our DFT code's match a calculation with all the electrons."}, "notes": ["Sites are numbered by element in the order of the structure's list, and are given only where an element's atoms differ by 0.05 e or more.", "A Bader charge is not an oxidation state: in a salt it's usually smaller, and in an alloy it also counts how the atoms share the space.", "Our own script averages the atoms' charges, and gives any maximum of the density on a bond between two like atoms of a non-metal or metalloid to those atoms.", "Electrons between the atoms, as in an electride, count as an atom's unless the density has a maximum there.", "The values leave out spin–orbit coupling."], "structure": {"cell": {"a": 3.016, "c": 12.086}, "sites": [["Ir", "2g", 0, 0, 0.1261], ["Ir", "2g", 0, 0, 0.377], ["Ga", "1c", 0.5, 0.5, 0], ["Ga", "2h", 0.5, 0.5, 0.2511], ["Al", "1d", 0.5, 0.5, 0.5]], "relaxed_in": "r²SCAN", "starting_structure": "a calculated one from the Alexandria database"}, "values": {"mean_charges_e": {"Ir": -1.23, "Ga": 0.88, "Al": 2.28}, "charges_of_unlike_sites_e": {"Ir1": -0.88, "Ir2": -1.57}, "mean_basin_volumes_Å3": {"Ir": 19.1, "Ga": 9.8, "Al": 4.2}}, "ground_state": {"method": "r²SCAN", "program": "our DFT code", "energy_above_hull_meV_per_atom": 11, "magnetic_order": "none"}, "run_times": {"this_property": ["Our DFT code, r²SCAN single point with Bader charges (8 atoms, 768 k-points): 22 s on 4 vCPUs (AMD EPYC)."]}}